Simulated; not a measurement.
{"material": "amorphous La₀.₈Si₀.₂O₁.₆ on monolayer WS₂", "family": "amorphous insulators on monolayer channels", "design": {"channel": "WS2", "host": "La", "guest": "Si", "share": 0.2, "nitrogen": 0}, "what": "one cell of amorphous La₀.₈Si₀.₂O₁.₆", "formula": "La28O56Si7", "method": "Quenched from the melt with the learned potential PET-MAD, which also gave the vibrations, and relaxed with its cell in r²SCAN (our DFT code). The gap with vibrations is from one snapshot, so its difference from the gap at rest is noisy. A gap is at Γ. It passes over one filled level for every 20 anions, and up to as many empty ones that are spread over fewer than ten atoms. The optical permittivity is from r²SCAN in VASP.", "check_against_measurements": {"summary": "This method failed its check, against 20 barriers for holes by photoemission on MoS₂ and WS₂ of one or more layers. A change of insulator was 1.31 eV off (root mean square), where 0.5 was allowed and predicting no change gives 1.28. The values were 1.0 eV off, and the worst, one each of TiO₂ and ZnO, 2.5 eV. Three changes of channel on silica were 0.95 eV off, against 0.57. Six conduction edges by internal photoemission were from 0.4 eV too low to 1.4 eV too high. These figures are from before hydrogen was tethered to the anions in the melt. The channel's gap, which the barrier for electrons subtracts, is unchecked, as are the density, the permittivity and the bonds.", "properties": {}}, "caveats": ["By our own rule, a cell is partly crystallised if its cations' strongest Bragg peak is over half a perfect crystal's. Glassy ones have 0.15 to 0.4 of it, and some lie between.", "The hybrid's gaps of these glasses can miss those of real films by about 2 eV either way. Silica's is 9.9 eV against a measured 8.9 (Afanas'ev and Stesmans, 2000)."], "quench_ps": 14.4, "partly_crystallised": true, "density_g_cm3": 5.534, "optical_permittivity_zz": 3.785, "gap_ev": {"r2scan": 4.076, "hse06": 5.096, "dielectric_dependent_pbe0": 5.961, "dielectric_dependent_pbe0_with_vibrations": 5.839}, "cations": {"La": {"anions_around": 6.643, "median_bond_angstrom": 2.465}, "Si": {"anions_around": 4.0, "median_bond_angstrom": 1.641}}, "largest_force_left_ev_angstrom": 0.053, "structure_from_learned_potential": {"lattice_angstrom": [[11.416, 0.0, 0.0], [0.0, 11.416, 0.0], [0.0, 0.0, 11.416]], "sites_fractional": [["La", 0.8066, 0.5647, 0.0608], ["La", 0.4608, 0.1503, 0.9735], ["O", 0.7856, 0.361, 0.9603], ["O", 0.15, 0.9346, 0.5574], ["La", 0.4324, 0.545, 0.0599], ["O", 0.6646, 0.1089, 0.669], ["Si", 0.5334, 0.1244, 0.7204], ["O", 0.1877, 0.7458, 0.433], ["La", 0.1176, 0.1877, 0.0154], ["Si", 0.2234, 0.8118, 0.5561], ["O", 0.274, 0.1613, 0.882], ["O", 0.5933, 0.6623, 0.1215], ["La", 0.497, 0.4757, 0.4901], ["Si", 0.3516, 0.1725, 0.5341], ["O", 0.8877, 0.941, 0.999], ["O", 0.4244, 0.7384, 0.9462], ["O", 0.6007, 0.615, 0.6889], ["La", 0.2904, 0.3571, 0.7802], ["O", 0.2392, 0.1987, 0.6195], ["O", 0.5007, 0.2533, 0.7733], ["Si", 0.0095, 0.8898, 0.9489], ["O", 0.8437, 0.3402, 0.4347], ["O", 0.281, 0.3908, 0.0995], ["O", 0.9639, 0.6404, 0.4429], ["O", 0.4902, 0.2019, 0.1829], ["O", 0.2617, 0.6616, 0.1419], ["O", 0.9204, 0.1156, 0.3423], ["O", 0.4436, 0.9658, 0.0601], ["O", 0.7621, 0.3805, 0.6891], ["O", 0.8466, 0.7296, 0.1793], ["La", 0.8446, 0.9823, 0.2015], ["La", 0.9267, 0.8401, 0.5345], ["Si", 0.7776, 0.2446, 0.0439], ["La", 0.682, 0.7282, 0.3046], ["O", 0.2105, 0.6005, 0.8658], ["La", 0.0259, 0.6635, 0.7896], ["O", 0.4328, 0.4883, 0.86], ["O", 0.1223, 0.3545, 0.8988], ["O", 0.6206, 0.0577, 0.419], ["Si", 0.704, 0.6952, 0.7516], ["O", 0.1504, 0.1825, 0.2176], ["La", 0.5953, 0.8331, 0.9942], ["La", 0.9383, 0.3596, 0.8017], ["O", 0.4162, 0.2912, 0.493], ["O", 0.0201, 0.4878, 0.6629], ["O", 0.5213, 0.027, 0.8222], ["O", 0.1206, 0.9804, 0.963], ["O", 0.7118, 0.2876, 0.1698], ["La", 0.966, 0.3131, 0.281], ["La", 0.1383, 0.0234, 0.3461], ["O", 0.9851, 0.8823, 0.3269], ["O", 0.6591, 0.9167, 0.1796], ["O", 0.5122, 0.8282, 0.372], ["O", 0.055, 0.7667, 0.0035], ["O", 0.706, 0.1423, 0.9767], ["O", 0.2727, 0.9048, 0.2392], ["O", 0.6607, 0.5695, 0.4272], ["La", 0.3027, 0.322, 0.2882], ["O", 0.3401, 0.5314, 0.3835], ["O", 0.9807, 0.1528, 0.827], ["La", 0.2728, 0.8449, 0.0407], ["La", 0.1318, 0.5173, 0.033], ["Si", 0.5697, 0.3203, 0.1678], ["La", 0.7829, 0.157, 0.4943], ["O", 0.3302, 0.5012, 0.632], ["O", 0.322, 0.1043, 0.4126], ["O", 0.7476, 0.8446, 0.4692], ["O", 0.5185, 0.4158, 0.2565], ["O", 0.8303, 0.6834, 0.6834], ["La", 0.3709, 0.6625, 0.7564], ["O", 0.7095, 0.6434, 0.8868], ["La", 0.8092, 0.0269, 0.8063], ["O", 0.4423, 0.09, 0.6134], ["La", 0.1577, 0.5293, 0.5113], ["O", 0.3635, 0.8171, 0.5757], ["O", 0.9025, 0.0311, 0.6212], ["O", 0.1314, 0.3844, 0.3769], ["O", 0.9069, 0.2052, 0.0892], ["La", 0.6231, 0.424, 0.825], ["La", 0.351, 0.7221, 0.3187], ["La", 0.5737, 0.9068, 0.5529], ["La", 0.0253, 0.6963, 0.2599], ["O", 0.9707, 0.506, 0.1728], ["La", 0.4892, 0.0103, 0.2693], ["O", 0.9501, 0.534, 0.9206], ["O", 0.9904, 0.8817, 0.8056], ["O", 0.5489, 0.3628, 0.0319], ["O", 0.6721, 0.835, 0.7606], ["La", 0.8239, 0.513, 0.5372], ["O", 0.1726, 0.724, 0.6554], ["La", 0.1264, 0.0563, 0.7335]]}, "structure_after_r2scan": {"lattice_angstrom": [[11.269, -0.233, -0.1], [-0.233, 11.299, -0.058], [-0.1, -0.058, 11.747]], "sites_fractional": [["La", 0.8243, 0.5877, 0.0465], ["La", 0.4592, 0.1403, 0.9662], ["O", 0.7875, 0.3628, 0.9578], ["O", 0.1632, 0.9385, 0.5491], ["La", 0.4402, 0.5458, 0.0578], ["O", 0.6692, 0.1099, 0.6685], ["Si", 0.5356, 0.1221, 0.7164], ["O", 0.1881, 0.7393, 0.4381], ["La", 0.1107, 0.1823, 0.0151], ["Si", 0.2284, 0.8129, 0.5555], ["O", 0.2565, 0.1246, 0.8885], ["O", 0.6168, 0.659, 0.1069], ["La", 0.4926, 0.4948, 0.519], ["Si", 0.3575, 0.1769, 0.5335], ["O", 0.8417, 0.9046, 0.9844], ["O", 0.4335, 0.7396, 0.9511], ["O", 0.5927, 0.6196, 0.6869], ["La", 0.2964, 0.3461, 0.7733], ["O", 0.2437, 0.1975, 0.6171], ["O", 0.501, 0.2504, 0.7709], ["Si", 0.9828, 0.8757, 0.9768], ["O", 0.8485, 0.3309, 0.4385], ["O", 0.2786, 0.398, 0.1043], ["O", 0.9594, 0.6322, 0.44], ["O", 0.483, 0.2029, 0.1758], ["O", 0.267, 0.6644, 0.1399], ["O", 0.9225, 0.1112, 0.3388], ["O", 0.4472, 0.9624, 0.058], ["O", 0.7574, 0.3885, 0.6956], ["O", 0.8514, 0.7324, 0.1957], ["La", 0.8599, 0.9722, 0.1987], ["La", 0.9338, 0.8356, 0.5216], ["Si", 0.7741, 0.2456, 0.039], ["La", 0.6803, 0.7201, 0.3024], ["O", 0.2064, 0.6567, 0.8859], ["La", 0.0215, 0.6747, 0.7891], ["O", 0.4245, 0.4914, 0.8611], ["O", 0.1357, 0.3544, 0.8899], ["O", 0.6166, 0.0612, 0.4213], ["Si", 0.7051, 0.7007, 0.7431], ["O", 0.1478, 0.1918, 0.2142], ["La", 0.6093, 0.8393, 0.9975], ["La", 0.9389, 0.3578, 0.7988], ["O", 0.4258, 0.3019, 0.5084], ["O", 0.0147, 0.4905, 0.6618], ["O", 0.5195, 0.0235, 0.814], ["O", 0.0605, 0.9652, 0.063], ["O", 0.7082, 0.2912, 0.1592], ["La", 0.9633, 0.3128, 0.2778], ["La", 0.1488, 0.026, 0.3316], ["O", 0.997, 0.878, 0.3314], ["O", 0.6648, 0.9171, 0.1836], ["O", 0.5139, 0.8248, 0.367], ["O", 0.01, 0.7403, 0.0111], ["O", 0.6994, 0.1402, 0.971], ["O", 0.283, 0.9039, 0.2369], ["O", 0.6574, 0.5718, 0.4363], ["La", 0.3067, 0.3338, 0.2871], ["O", 0.3438, 0.5324, 0.3958], ["O", 0.9785, 0.1503, 0.8342], ["La", 0.2712, 0.8394, 0.0375], ["La", 0.1362, 0.5193, 0.0244], ["Si", 0.5654, 0.3225, 0.1531], ["La", 0.792, 0.1431, 0.4912], ["O", 0.3151, 0.5055, 0.6469], ["O", 0.326, 0.119, 0.4088], ["O", 0.753, 0.8548, 0.4572], ["O", 0.5184, 0.4285, 0.2294], ["O", 0.8295, 0.6915, 0.6721], ["La", 0.3685, 0.6716, 0.7671], ["O", 0.721, 0.6469, 0.8721], ["La", 0.8053, 0.0241, 0.8068], ["O", 0.4445, 0.0884, 0.6076], ["La", 0.1528, 0.5272, 0.5161], ["O", 0.3711, 0.8099, 0.5749], ["O", 0.9176, 0.0204, 0.6301], ["O", 0.1285, 0.3929, 0.3715], ["O", 0.9022, 0.2031, 0.0874], ["La", 0.6248, 0.428, 0.8298], ["La", 0.3466, 0.7208, 0.3201], ["La", 0.5756, 0.9048, 0.5466], ["La", 0.0305, 0.6875, 0.2655], ["O", 0.9763, 0.5058, 0.1617], ["La", 0.4965, 0.0124, 0.2644], ["O", 0.9599, 0.5278, 0.9064], ["O", 0.0209, 0.8938, 0.843], ["O", 0.5429, 0.3542, 0.0181], ["O", 0.6751, 0.8405, 0.7506], ["La", 0.8222, 0.5057, 0.5387], ["O", 0.1682, 0.7339, 0.656], ["La", 0.1166, 0.0529, 0.7225]]}, "run_times": ["r²SCAN and HSE06 on the channel in our DFT code, 2 runs (3 to 12 atoms): 22 to 28 s each on 16 vCPUs (AMD EPYC, Intel Xeon).", "melt, quench and vibrations of the glass with PET-MAD, 6 runs (91 atoms): 763 to 1,144 s each on 4 vCPUs (Intel Xeon).", "r²SCAN relaxation of the glass in our DFT code, 6 runs (91 atoms): 180 to 575 s each on 16 vCPUs (AMD EPYC, Intel Xeon).", "levels of the glass in our DFT code, once with HSE06 and twice with dielectric-dependent PBE0, 6 runs (91 atoms): 192 to 446 s each on 16 vCPUs (AMD EPYC, Intel Xeon).", "melt and quench of the film with PET-MAD, 16 runs (116 atoms): 871 to 2,004 s each on 4 vCPUs (AMD EPYC, Intel Xeon).", "relaxation of the sheet on the film with PET-MAD and D3, 16 runs (152 atoms): 375 to 626 s each on 4 vCPUs (AMD EPYC).", "r²SCAN+rVV10 relaxation of the stack in our DFT code, 16 runs (152 atoms): 110 to 312 s each on 16 vCPUs (AMD EPYC, Intel Xeon)."]}